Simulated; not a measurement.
{"formula": "NbSe2Br2", "space_group": "P-1", "property": "refractive index and optical absorption", "method": {"name": "r²SCAN+rVV10 by independent particles, moved to HSE06's gap, without excitons, local fields, phonons or spin–orbit coupling", "program": "dft", "known_error": "In our tests on 54 crystals with direct gaps over 1.2 eV, it missed the refractive index measured below the gap by 3% on average, while Abbe numbers were about a quarter too high, and absorption near the edge was often only half the measured."}, "notes": ["Local fields would lower the index and the absorption most for light polarised perpendicular to its layers. In our tests on four layered semiconductors, that index less the one within the layers was 0.2 to 0.6 too high, so a large birefringence may be half the real one, and a small one many times too small or of the wrong sign.", "The onsets share the error of HSE06's gap. We have no test on such crystals, and in our tests on other compounds of early transition metals HSE06 was usually wider than the measured gap, mostly an edge of absorption, by 0.4 to 1.0 eV.", "Coordinates of k are in the reciprocal axes of the conventional cell.", "The remaining notes are on the crystal's structure and ground state.", "The gap in r²SCAN+rVV10 is typically 20 to 30% too narrow, by our tests."], "caution": "Some of these results are doubtful; see the notes after them.", "values": {"refractive_index_at_long_wavelengths": 2.6, "electronic_permittivity": 6.78, "refractive_index_at_589_nm": 2.87, "refractive_index_at_589_nm_by_polarisation": {"at 15° from c": 2.66, "at 14° from a": 2.93, "at 26° from b": 3.0}, "birefringence_at_long_wavelengths": 0.212, "birefringence_at_589_nm": 0.344, "abbe_number": null, "onset_of_direct_absorption_at_1_per_μm_eV": 2.02, "onset_above_band_gap_eV": 0.17, "onset_of_direct_absorption_at_10_per_μm_eV": 3.17, "direct_absorption_at_589_nm_per_μm": 1.5, "efficiency_of_an_ideal_solar_cell_0.5_μm_thick_by_direct_absorption_percent": 19.2}, "structure": {"cell": {"a": 6.684, "b": 6.734, "c": 7.418, "alpha": 67.68, "beta": 67.97, "gamma": 60.3}, "sites": [["Nb", "2i", 0.1241, 0.2495, 0.0005], ["Se", "2i", 0.079, 0.5919, 0.6727], ["Se", "2i", 0.2573, 0.4612, 0.1351], ["Br", "2i", 0.1708, 0.9787, 0.7713], ["Br", "2i", 0.4175, 0.8503, 0.2292]], "relaxed_in": "r²SCAN+rVV10", "starting_structure": "a measured one from the Crystallography Open Database"}, "ground_state": {"method": "r²SCAN+rVV10", "program": "dft", "energy_above_hull_meV_per_atom": 0, "magnetic_order": "none"}, "notes_on_the_results": {"notes": ["Every transition is moved up by 0.67 eV, which makes the least direct gap 1.92 eV, as in HSE06. The band gap in HSE06 is 1.85 eV, and without phonons nothing is absorbed between the two.", "The transition across r²SCAN+rVV10's least direct gap, at a point near k = (0.05, 0.53, 0.46), is weak: its Kane energy 2|p|²/m is 0.02 eV, as a mean over polarisations. The first transition at that point whose mean Kane energy is 1 eV or more lies 2.29 eV higher.", "Some polarisation reaches 1 per μm at 1.95 eV, and at 2.17 eV all of them do, a spread of 0.23 eV. The first polarisation lies at 20° from a and the last at 41° from c, 77° apart.", "Up to 9 eV, the mean ε₂, smoothed, has peaks of 7.7 at 3.5 eV and 9.8 at 5.5 eV.", "Light of 589 nm lies above the direct gap, so the index there is the real part of a complex one, which we haven't tested and which can change fast with the wavelength. The mean index rises by 0.1477 from 656 to 486 nm, for an Abbe number of 12.6, which doesn't count, since the crystal absorbs at or near those wavelengths.", "Sunlight (AM1.5G) offers 18.2 mA/cm² above the band gap of 1.85 eV, of which a film 500 nm thick on a mirror, with no reflection at its front, absorbs 13.5 by direct transitions. With only the radiative loss of a perfect absorber with that gap, a film's efficiency would be 19.2%."]}, "run_times": {"this_property": ["HSE06 single point with band energies (10 atoms, 60 k-points, bands at 9 k-points): 41 s on 16 vCPUs (AMD EPYC).", "r²SCAN+rVV10 single point with independent-particle optics, 2 runs (10 atoms, 80 k-points): 19 s (1 k-point for the optics, 26 empty bands) and 2.3 min (58 empty bands) on 16 vCPUs (AMD EPYC).", "Together these used 52 vCPU-minutes."]}}